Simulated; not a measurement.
{"formula": "CsIO3", "space_group": "R3m", "property": "relaxed structure and ground state", "method": {"name": "r²SCAN", "program": "VASP 6.6.1", "in_general": "The crystal is relaxed with density functional theory in VASP, a plane-wave PAW code, using r²SCAN, a meta-GGA functional, with spin. DFT starts from a learned potential's guess (PET-MAD or PET-OMat) where that lies near the starting structure, and from the starting structure too where the guess goes far. A few collinear magnetic orders are tried wherever a moment survives, and the relaxation keeps the starting symmetry unless such an order lowers it. All this is at 0 K, for perfectly ordered crystals, without zero-point energy, spin–orbit coupling, a Hubbard U or long-range dispersion forces. VASP gives the energies, forces and stresses, and our own optimiser moves the atoms and the cell, with the stress corrected for the finite cutoff."}, "values": {"volume_Å3_per_atom": 20.59, "density_g_per_cm3": 4.97, "formation_energy_eV_per_atom": -1.054, "cohesive_energy_eV_per_atom": 3.12, "band_gap_eV": 3.53, "least_direct_gap_eV": 3.53, "magnetic_order": "none"}, "structure": {"cell": {"a": 6.629, "c": 8.114}, "sites": [["Cs", "3a", 0, 0, 0], ["I", "3a", 0, 0, 0.4826], ["O", "9b", 0.1395, 0.8605, 0.379]], "relaxed_in": "r²SCAN", "starting_structure": "a calculated one from the Open Quantum Materials Database", "before_relaxation": {"space_group": "R3m", "cell": {"a": 6.53, "c": 8.004}, "sites": [["Cs", "3a", 0, 0, 0], ["I", "3a", 0, 0, 0.4803], ["O", "9b", 0.1435, 0.8565, 0.373]]}}, "notes_on_the_results": {"notes": ["Relaxed CsIO₃: space group R3m, 5 atoms in the primitive cell, 20.59 Å³ per atom, 4.97 g/cm³", "Neighbours: Cs has 12 O (3 at 3.23, 6 at 3.35 and 3 at 3.47 Å) [CsO₁₂ cuboctahedron]. I has 3 O at 1.81 Å [IO₃ trigonal pyramid]. O has 1 I at 1.81 Å and 4 Cs (1 at 3.23, 2 at 3.35 and 1 at 3.47 Å).", "Formation energy: −1.054 eV per atom, from bcc Cs (space group Im-3m), solid I₂ (space group Cmce) and O₂ molecules.", "Magnetism: no moments survive from a start with parallel spins.", "Band gap (r²SCAN): 3.53 eV, direct, at the zone-boundary point k = (0, 1, 0.5). Here k is in the reciprocal axes of the conventional cell."]}, "run_times": {"this_calculation": ["VASP, r²SCAN single point, 2 runs (5 atoms): 33 s (196 k-points) and 38 s (54 k-points, spin-polarised, light settings) on 4 vCPUs (AMD EPYC).", "The learned potential PET-OMat, finite-difference Hessian to precondition DFT's relaxation (5 atoms): 8 s on 4 vCPUs (Intel Xeon).", "VASP, r²SCAN relaxation (5 atoms, 54 k-points, 4 steps): 86 s on 4 vCPUs (AMD EPYC).", "VASP, r²SCAN single point with band energies (5 atoms, 108 k-points, bands at 86 k-points): 66 s on 4 vCPUs (AMD EPYC).", "Together these used 15 vCPU-minutes."]}}